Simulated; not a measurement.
{"formula": "La2Ni3IrGe4", "space_group": "P-4m2", "property": "orbital make-up of the electronic states", "method": {"name": "r²SCAN, with Löwdin's projections of the states", "program": "our DFT code", "known_error": "In our tests on 61 crystals, our DFT code and VASP agreed within 0.05 eV on a centre and 1 point on a share nine times in ten, but another choice of orbitals often changes a share by 10 to 60% of itself, and typically moves a centre by 0.1 eV, or by 0.3 for an early metal's d and 0.7 for a metal's p."}, "notes": ["Our DFT code projects the states on free atoms' orbitals, made orthogonal by Löwdin's method, and our own script averages over energy, so counts and shares are approximate.", "A shell's centre is the mean energy of the middle 80% of its filled states, over all its element's atoms, and its marks are the means around their 10% and 90% points. Its count includes its share of the bonds, so a formally empty shell has one too.", "Energies are from the Fermi level, and states are counted down to −12 eV, or −17 for La 5d, Ge 4s and Ge 4p. A shell may have gaps between its marks, so its centre is a mean and needn't be a level. Weight in a distant band can pull a mark far out, and the centre too.", "Densities of states are of both spins, and are converged to about 5%, except beside narrow peaks and in dips. Those at the Fermi level are averaged over about 0.1 eV, so beside a steep edge they take in its tail.", "The rest of the states lies in shells that aren't named, such as most elements' outer s, or in no orbital, as between the atoms. Most metals' empty p shells aren't projected on, so their neighbours' counts and shares take in part of that weight.", "The d shell of La is wide enough to take in part of the neighbours' states, so its weight in the filled states and at the Fermi level can be too high.", "The f shell of La is empty in the free atom, so its count is mixed in from other states, and its weight in the filled states and at the Fermi level depends much on the projection.", "These states are calculated without spin–orbit coupling, which would split Ir 5d.", "The remaining notes are on the crystal's structure and ground state.", "r²SCAN can give a metal moments that are too large, or that the real one lacks, and can choose the wrong order."], "caution": "The crystal's structure or ground state is in some doubt; see the notes after the results.", "structure": {"cell": {"a": 4.183, "c": 9.956}, "sites": [["La", "2g", 0, 0.5, 0.257], ["Ni", "1a", 0, 0, 0], ["Ni", "2g", 0, 0.5, 0.6211], ["Ir", "1b", 0.5, 0.5, 0], ["Ge", "1c", 0.5, 0.5, 0.5], ["Ge", "1d", 0, 0, 0.5], ["Ge", "2g", 0, 0.5, 0.8664]], "relaxed_in": "r²SCAN", "starting_structure": "a calculated one from the Alexandria database"}, "values": {"filled_shells": {"La 5d": {"electrons_per_atom": 2.3, "centre_eV": -2.92, "lower_mark_eV": -8.5, "upper_mark_eV": -0.4}, "La 4f": {"electrons_per_atom": 0.2, "centre_eV": -2.0, "lower_mark_eV": -5.4, "upper_mark_eV": -0.3}, "Ni 3d": {"electrons_per_atom": 8.8, "centre_eV": -2.12, "lower_mark_eV": -3.5, "upper_mark_eV": -1.1}, "Ir 5d": {"electrons_per_atom": 8.0, "centre_eV": -3.08, "lower_mark_eV": -5.1, "upper_mark_eV": -1.2}, "Ge 4s": {"electrons_per_atom": 1.4, "centre_eV": -9.04, "lower_mark_eV": -10.7, "upper_mark_eV": -4.3}, "Ge 4p": {"electrons_per_atom": 2.9, "centre_eV": -3.43, "lower_mark_eV": -6.9, "upper_mark_eV": -0.8}}, "states_at_the_fermi_level_per_eV_per_atom": 0.49, "mean_states_per_eV_per_atom_in_ranges_from_the_fermi_level": {"−1.5 to 0 eV": 0.69, "−0.3 to 0 eV": 0.45, "0 to 0.3 eV": 0.52, "0 to 1.5 eV": 0.45}, "shares_at_the_fermi_level_percent": {"Ni 3d": 26, "La 5d": 26, "Ge 4p": 25, "Ir 5d": 11, "La 4f": 3, "Ge 4s": 3, "the rest": 6}, "states_at_the_fermi_level_per_eV_per_atom_of_its_element": {"La 5d": 0.63, "La 4f": 0.078, "Ni 3d": 0.43, "Ir 5d": 0.53, "Ge 4s": 0.036, "Ge 4p": 0.31}}, "ground_state": {"method": "r²SCAN", "program": "our DFT code", "energy_above_hull_meV_per_atom": 15, "magnetic_order": "ferromagnetic", "kind_of_order_is_decided_in_this_method": false}, "notes_on_the_results": {"notes": ["Within 1.5 eV of the Fermi level the density of states, per eV and atom and averaged over about 0.1 eV, is highest (1.09) at the lower end of that range. Within 1.5 eV of the Fermi level it is lowest (0.22) at the upper end of that range.", "The remaining notes are on the crystal's structure and ground state.", "The magnetic order is undecided, since the lowest states are too close to rank with confidence."]}, "run_times": {"this_property": ["Our DFT code, r²SCAN single point with density of states (10 atoms, 324 k-points, 1,792-point k-mesh for the density of states, spin-polarised): 46 s on 16 vCPUs (AMD EPYC)."]}}